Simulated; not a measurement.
{"formula": "Mn6Co5Ge", "space_group": "Cmmm", "property": "relaxed structure and formation energy", "method": {"name": "r²SCAN", "program": "dft", "known_error": "On magnetic metals in our tests, it missed measured formation enthalpies by 0.08 eV per atom and volumes by 2% on average. Its competing phases and elements may have used one too. Put on one zero, their energies agreed within 0.13 meV per atom in nine of ten, but about one magnetic run in fifty ended in another state."}, "notes": ["A learned potential took the relaxation's first steps, and DFT finished it. No distortion of lower symmetry was looked for, except any that an order of spins or orbitals brings, so the crystal may be unstable against one.", "The hull is built from a list of measured and predicted phases of these elements, in the same method. Most of those were relaxed by a learned potential and then loosely by DFT, which in a few left the potential's cell as it was.", "In our tests the cohesive energies of 22 transition metals missed by 0.4 eV per atom on average, and a compound carries its elements' errors in proportion.", "The states at the Fermi level are averaged over about 0.1 eV.", "A label such as Mn1 counts that element's sites, in the structure's order.", "The formation energy is relative to antiferromagnetic δ-Mn (lower in r²SCAN than its usual form), ferromagnetic fcc Co (lower in r²SCAN than its usual form) and diamond Ge.", "Our list of phases has no other structure of this formula, so none was compared.", "r²SCAN puts the magnetic metals Cr, Fe and Co too low in energy beside many of their compounds, so one that has been made can seem unstable, most of all where that element is among its competing phases. In our tests, the formation energies of CoSb, Co₂P, Zr₂Co, HfCo₂, FeGe, FeSi and Cr₃Si lay about 0.1 to 0.2 eV per atom above measured ones, but those of Pt's alloys with Cr or Fe (CrPt₃, FePt, FePt₃ and Fe₃Pt) lay about as far below.", "r²SCAN can give a metal moments that are too large, or that the real one lacks, and can choose the wrong order.", "r²SCAN's large moments on Mn made several metals' volumes over 5% too large in our tests."], "structure": {"cell": {"a": 4.089, "b": 12.277, "c": 5.793}, "sites": [["Mn", "4k", 0, 0, 0.2383], ["Mn", "8n", 0, 0.3287, 0.245], ["Co", "2b", 0.5, 0, 0], ["Co", "4i", 0, 0.1653, 0], ["Co", "4j", 0, 0.1653, 0.5], ["Ge", "2c", 0.5, 0, 0.5]], "relaxed_in": "r²SCAN", "before_relaxation": {"source": "a calculated one from the Alexandria database", "space_group": "Cmmm", "cell": {"a": 4.082, "b": 12.251, "c": 5.785}, "sites": [["Mn", "4k", 0, 0, 0.2431], ["Mn", "8n", 0, 0.3303, 0.2464], ["Co", "2b", 0.5, 0, 0], ["Co", "4i", 0, 0.1659, 0], ["Co", "4j", 0, 0.1662, 0.5], ["Ge", "2c", 0.5, 0, 0.5]]}}, "values": {"formation_energy_eV_per_atom": -0.193, "energy_above_hull_meV_per_atom": 43, "cohesive_energy_eV_per_atom": 4.1, "band_gap_eV": 0.0, "states_at_fermi_level_per_eV_per_atom": 0.56, "unenhanced_sommerfeld_coefficient_mJ_per_K2_per_mol_of_atoms": 1.32, "density_g_per_cm3": 7.96, "volume_Å3_per_atom": 12.12, "magnetic_order": "ferromagnetic", "kind_of_order_is_decided_in_this_method": true, "net_moment_μB_per_formula_unit": 26.52, "dimensions_of_bonding": 3, "is_polar": false, "nearest_neighbours_Å": {"Mn–Co": 2.45, "Mn–Ge": 2.55}, "neighbours": {"Mn1": "6 Co (2 at 2.45, 2 at 2.47 and 2 at 2.53 Å), 2 Ge at 2.55 Å and 6 Mn (1 at 2.76, 4 at 2.93 and 1 at 3.03 Å)", "Mn2": "7 Co at 2.46 to 2.54 Å, 1 Ge at 2.57 Å and 6 Mn at 2.81 to 2.95 Å", "Co1": "8 Mn (4 at 2.47 and 4 at 2.54 Å), 4 Co at 2.88 Å and 2 Ge at 2.90 Å", "Co2": "8 Mn (2 at 2.45, 2 at 2.46 and 4 at 2.49 Å) and 6 Co (2 at 2.88, 2 at 2.90 and 2 at 2.92 Å)", "Co3": "8 Mn (2 at 2.49, 4 at 2.52 and 2 at 2.53 Å), 2 Ge at 2.88 Å and 4 Co (2 at 2.90 and 2 at 2.92 Å)", "Ge": "8 Mn (4 at 2.55 and 4 at 2.57 Å) and 6 Co (4 at 2.88 and 2 at 2.90 Å)"}, "lowest_mixture_of_other_formulas": [{"formula": "Mn2Co", "space_group": "I4/mmm", "share_of_atoms": 0.583, "formation_energy_eV_per_atom": -0.227, "structure_is_from": "our own calculations"}, {"formula": "Co2MnGe", "space_group": "Fm-3m", "share_of_atoms": 0.333, "formation_energy_eV_per_atom": -0.272, "structure_is_from": "the Materials Project"}, {"formula": "MnCo2", "space_group": "Cmmm", "share_of_atoms": 0.083, "formation_energy_eV_per_atom": -0.151, "structure_is_from": "our own calculations"}], "energy_above_that_mixture_meV_per_atom": 43}, "run_times": {"relaxation_and_ground_state": ["The learned potential PET-OMat, first guess at the structure, which DFT may not use (12 atoms): 8 s on 4 vCPUs (Intel Xeon).", "r²SCAN single point, 9 runs (spin-polarised): from 14 s (12 atoms, 72 k-points) to 2.4 min (24 atoms, 160 k-points, light settings) on 4 vCPUs, summing to 9.1 min.", "r²SCAN single point, 13 runs (spin-polarised): from 11 s (12 atoms, 320 k-points, light settings) to 42 s (24 atoms, 288 k-points) on 16 vCPUs, summing to 4.2 min.", "r²SCAN single point (48 atoms, 144 k-points, spin-polarised): 5 s on one H100 GPU.", "r²SCAN relaxation, 2 runs (spin-polarised, 6 steps): 4 s (12 atoms, 270 k-points) and 5 s (24 atoms, 140 k-points) on one H100 GPU.", "r²SCAN relaxation, 3 runs (spin-polarised): from 43 s (24 atoms, 288 k-points, 4 steps) to 2.6 min (48 atoms, 105 k-points, 8 steps) on 16 vCPUs (AMD EPYC), summing to 4.4 min.", "r²SCAN single point, with its SCF unconverged, 5 runs (12 atoms, 320 k-points, spin-polarised, light settings): 3.5 to 20 min each on 4 vCPUs, summing to 42 min.", "r²SCAN single point, 16 runs (spin-polarised, light settings): from 28 s (12 atoms, 320 k-points) to 6.2 min (24 atoms, 160 k-points) on 16 vCPUs, summing to 31 min.", "r²SCAN single point (12 atoms, 320 k-points, spin-polarised, light settings): 60 s on one H100 GPU.", "r²SCAN single point, 2 runs (12 atoms, 320 k-points, spin-polarised, light settings): 3.4 to 3.7 min each on 4 vCPUs (Intel Xeon).", "r²SCAN relaxation, with its SCF unconverged (24 atoms, 140 k-points, spin-polarised): 2.4 min on 16 vCPUs (Intel Xeon).", "r²SCAN relaxation (24 atoms, 140 k-points, spin-polarised, 17 steps): 20 min on one H100 GPU.", "r²SCAN single point with band energies (12 atoms, 576 k-points, bands at 261 k-points, spin-polarised): 1.7 min on 4 vCPUs (Intel Xeon 6975P-C).", "Together these used 15 vCPU-hours and 21 min of an H100."]}}